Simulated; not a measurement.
{"formula": "K6Co3Cl14", "space_group": "P1", "property": "refractive index and optical absorption", "method": {"name": "r²SCAN+U+rVV10 by independent particles, moved to HSE06's gap, without excitons, local fields, phonons or spin–orbit coupling", "program": "dft", "known_error": "We have no test on magnets, and in our tests on 54 other crystals with direct gaps over 1.2 eV, it missed the refractive index measured below the gap by 3% on average."}, "notes": ["Those differ slightly, which adds to the error of any difference between the runs, and can by itself fail a check.", "HSE06 can hold up moments and open a false gap in a compound that is really a metal, as many with one d electron or a mixed valence are.", "The onsets share the error of HSE06's gap. In our tests on 44 magnetic insulators of 3d metals, HSE06 missed the measured gap, mostly an edge of absorption, by 0.7 eV on average, and was usually too wide.", "Coordinates of k are in the reciprocal axes of the conventional cell.", "The remaining notes are on the crystal's structure and ground state.", "In our tests on five chlorides and bromides, the gap in r²SCAN with a U was up to 1.5 eV too narrow.", "r²SCAN+U+rVV10 can choose the wrong magnetic order, or give one to a crystal that really has none.", "With a U, an order of the d orbitals can distort a crystal far more than it really does."], "caution": "Some of these results are doubtful; see the notes after them.", "values": {"refractive_index_at_long_wavelengths": 1.77, "electronic_permittivity": 3.15, "refractive_index_at_589_nm": 1.98, "refractive_index_at_589_nm_by_polarisation": {"at 43° from c": 1.89, "nearly perpendicular to the ac plane": 2.02, "at 43° from a": 2.03}, "birefringence_at_long_wavelengths": 0.046, "birefringence_at_589_nm": 0.145, "abbe_number": null, "onset_of_direct_absorption_at_1_per_μm_eV": 1.73, "onset_above_band_gap_eV": 0.44, "onset_of_direct_absorption_at_10_per_μm_eV": 2.75, "direct_absorption_at_589_nm_per_μm": 2.6, "efficiency_of_an_ideal_solar_cell_0.5_μm_thick_by_direct_absorption_percent": 17.5}, "structure": {"cell": {"a": 6.118, "b": 10.809, "c": 10.885, "alpha": 60.27, "beta": 89.55, "gamma": 89.61}, "sites": [["K", "1a", 0, 0, 0], ["K", "1a", 0.0003, 0.4899, 0.4131], ["K", "1a", 0.0091, 0.9036, 0.5065], ["K", "1a", 0.4629, 0.276, 0.2677], ["K", "1a", 0.4645, 0.7604, 0.8685], ["K", "1a", 0.4668, 0.3618, 0.7844], ["Co", "1a", 0.0423, 0.4658, 0.9747], ["Co", "1a", 0.5632, 0.7965, 0.3053], ["Co", "1a", 0.7052, 0.1316, 0.6403], ["Cl", "1a", 0.1632, 0.5552, 0.1134], ["Cl", "1a", 0.1644, 0.6063, 0.7476], ["Cl", "1a", 0.167, 0.2379, 0.0602], ["Cl", "1a", 0.2042, 0.7955, 0.3017], ["Cl", "1a", 0.4864, 0.0027, 0.5618], ["Cl", "1a", 0.4872, 0.052, 0.854], ["Cl", "1a", 0.4866, 0.3415, 0.5109], ["Cl", "1a", 0.6734, 0.4649, 0.9752], ["Cl", "1a", 0.6759, 0.7108, 0.1731], ["Cl", "1a", 0.682, 0.6684, 0.5213], ["Cl", "1a", 0.6847, 0.011, 0.2309], ["Cl", "1a", 0.9244, 0.2088, 0.4285], ["Cl", "1a", 0.9249, 0.2622, 0.7167], ["Cl", "1a", 0.9258, 0.9247, 0.7699]], "relaxed_in": "r²SCAN+U+rVV10 (U = 2.3 eV on Co)", "starting_structure": "a calculated one from the Alexandria database"}, "ground_state": {"method": "r²SCAN+U+rVV10", "program": "dft", "energy_above_hull_meV_per_atom": 45, "magnetic_order": "ferrimagnetic", "kind_of_order_is_decided_in_this_method": false}, "notes_on_the_results": {"notes": ["Every transition is moved up by 0.92 eV, which makes the least direct gap 1.73 eV, as in HSE06. The band gap in HSE06 is 1.29 eV, and without a phonon or the flip of a spin nothing is absorbed between the two.", "The transition across r²SCAN+U+rVV10's least direct gap, at the zone-boundary point k = (0, 0.5, 0), is weak: its Kane energy 2|p|²/m is 0.01 eV, as a mean over polarisations. No transition at that point up to 3.0 eV higher has a mean Kane energy of 1 eV.", "Some polarisation reaches 1 per μm at 1.73 eV, and at 1.91 eV all of them do, a spread of 0.17 eV. The first polarisation lies at 30° from b and the last at 39° from a, 83° apart. In between, the strongest absorption falls back to 1.7 per μm, at 1.82 eV.", "Up to 9 eV, the mean ε₂, smoothed by 0.1 eV, has peaks of 1.2 at 3.1 eV, 0.96 at 4.3 eV, 1.6 at 4.9 eV and 1.0 at 6.3 eV.", "Light of 589 nm lies above the direct gap, so the index there is the real part of a complex one, which we haven't tested and which can change fast with the wavelength. The mean index doesn't rise from 656 nm to 486, where it is 1.95 and 1.89, so it has no Abbe number.", "The mean indices, the absorption, its onsets and the efficiency are from n and k averaged over the three principal polarisations, whose permittivities are the eigenvalues of the complex tensor. The electronic permittivity is the mean of those eigenvalues in the static limit, and so needn't be the mean index squared. At 589 nm the three polarisations have indices of 1.89, 2.02 and 2.03, and coefficients 4πk/λ of 1.5, 2.5 and 4.0 per μm. The onsets that are given for single polarisations are for linear ones, which needn't be these. Where the polarisations differ much, a real film or powder can be far from their mean, depending on its grains' size and orientation.", "Sunlight (AM1.5G) offers 36.0 mA/cm² above the band gap of 1.29 eV, of which a film 500 nm thick on a mirror, with no reflection at its front, absorbs 19.3 by direct transitions. With only the radiative loss of a perfect absorber with that gap, a film's efficiency would be 17.5%. That is as uncertain as the absorption near the edge.", "The shift exceeds the gap that it corrects, so the strength of the absorption near the edge is uncertain. Where that absorption is strong, the index is uncertain too, even at long wavelengths. In a magnet one shift for all transitions is crude, and those within an ion's own shell, which colour many such crystals, are missing.", "The remaining notes are on the crystal's structure and ground state.", "The crystal's relaxation began in space group P3 with 23 atoms in the primitive cell, and didn't keep that symmetry.", "The magnetic order is undecided, since the lowest states are too close to rank with confidence."]}, "run_times": {"this_property": ["HSE06 single point with band energies (23 atoms, 12 k-points, bands at 4 k-points, spin-polarised): 3.1 min on 32 vCPUs (Intel Xeon).", "PBEsol+U single point (23 atoms, 8 k-points, spin-polarised): 46 s on 4 vCPUs (Intel Xeon).", "PBEsol+U search for the lowest filling of the orbitals (23 atoms, 8 k-points, spin-polarised, light settings): 6.8 min on 4 vCPUs (Intel Xeon).", "PBEsol+U single point (23 atoms, 8 k-points, spin-polarised): 60 s on 16 vCPUs (Intel Xeon).", "HSE06 single point with band energies (23 atoms, 12 k-points, bands at 4 k-points, spin-polarised): 17 min on 32 vCPUs (Intel Xeon).", "r²SCAN+U+rVV10 single point with independent-particle optics, 2 runs (23 atoms, 72 k-points, spin-polarised): 6.1 min (1 k-point for the optics, 51 empty bands) and 2.7 h (127 empty bands, k·p interpolation between the k-points) on 16 vCPUs (Intel Xeon).", "Together these used 55 vCPU-hours."]}}